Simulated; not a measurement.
{"formula": "KGe3TaO9", "space_group": "P-6c2", "property": "spin–orbit splittings at the band edges", "method": {"name": "r²SCAN with spin–orbit coupling", "program": "dft", "known_error": "In our tests on 11 semiconductors with no atom heavier than tellurium, r²SCAN's split-off energies were typically 5% under the measured ones (in Carrier and Wei, arXiv:cond-mat/0403409), while its gaps are usually too narrow, and its spin splittings have had only one test against measurement (Sakano et al., arXiv:1205.3005)."}, "notes": ["The bands, and so the gap, were made self-consistent with spin–orbit coupling, with no atom moved.", "The remaining notes are on the crystal's structure and ground state.", "In a wide-gap oxide of Ti, V, Nb, Ta, Mo or W, the gap in r²SCAN is typically 0 to 15% below the measured edge of absorption, by our tests."], "values": {"r²SCAN_gap_without_the_coupling_eV": 4.39, "r²SCAN_gap_with_the_coupling_eV": 4.38, "valence_top_at": "M", "conduction_bottom_at": "Γ", "valence_spin_splitting_meV": 0, "valence_spin_splitting_coefficient_α_eV_Å": "under 0.05", "conduction_spin_splitting_meV": 0, "conduction_spin_splitting_coefficient_α_eV_Å": "under 0.05"}, "structure": {"cell": {"a": 6.99, "c": 10.215}, "sites": [["K", "2a", 0, 0, 0], ["Ge", "6k", 0.4485, 0.0429, 0.25], ["Ta", "2c", "1/3", "2/3", 0], ["O", "6k", 0.4013, 0.2676, 0.25], ["O", "12l", 0.1066, 0.429, 0.1099]], "relaxed_in": "r²SCAN", "starting_structure": "a measured one from the Crystallography Open Database"}, "ground_state": {"method": "r²SCAN", "program": "dft", "energy_above_hull_meV_per_atom": 12, "magnetic_order": "none"}, "notes_on_the_results": {"notes": ["Without the coupling, neither edge is a threefold level that lies clear of the other bands, so no split-off energy is given.", "Spins at the valence edge: the band's two branches lie within 1 meV of each other. Near M they have no splitting that is linear in k, or one with a coefficient under 0.05 eV Å.", "Spins at the conduction edge: the band's two branches lie within 1 meV of each other. Near Γ they have no splitting that is linear in k, or one with a coefficient under 0.05 eV Å."]}, "run_times": {"this_property": ["r²SCAN+SOC single point with band energies (28 atoms, 48 k-points, with a search for the band edges over many further k-points): 1.9 min on 16 vCPUs (AMD EPYC)."]}}